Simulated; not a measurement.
{"formula": "TlAsBr3", "space_group": "C2/m", "property": "band gap", "method": {"name": "HSE06, without phonons or spin–orbit coupling, but for the values that name the coupling", "program": "dft", "known_error": "In our tests on 150 semiconductors to which it gave 1 to 4 eV, HSE06 missed the measured gap by 0.3 eV on average, and was up to about 1 eV too narrow in ionic ones."}, "notes": ["HSE06's band edges were sought on its k-mesh, at points where the ground state's bands lie at or near their edges, and where its own levels pointed to a narrower gap. So a place that symmetry doesn't fix is usually taken from those bands, and is only rough.", "The change that spin–orbit coupling makes to the gap is from HSE06 made self-consistent with it.", "In our tests on five halides of Tl or Pb, HSE06's gap with the coupling was 0.4 to 1.0 eV narrower than the measured one.", "Coordinates of k are in the reciprocal axes of the conventional cell."], "values": {"band_gap_eV": 2.67, "gap_type": "indirect", "valence_top_at": "zone-boundary point k = (0, 1, 0.5)", "conduction_bottom_at": "near k = (0, 0.67, 0.5)", "least_direct_gap_eV": 2.77, "least_direct_gap_at": "zone-boundary point k = (0, 1, 0)", "band_gap_with_spin_orbit_eV": 2.58, "least_direct_gap_with_spin_orbit_eV": 2.7}, "structure": {"cell": {"a": 8.098, "b": 9.027, "c": 10.228, "beta": 103.32}, "sites": [["Tl", "4g", 0, 0.2279, 0], ["As", "4i", 0.4283, 0, 0.5947], ["Br", "4i", 0.2655, 0, 0.8897], ["Br", "8j", 0.097, 0.2978, 0.6966]], "relaxed_in": "r²SCAN+rVV10", "starting_structure": "a calculated one from the Alexandria database"}, "ground_state": {"method": "r²SCAN+rVV10", "program": "dft", "energy_above_hull_meV_per_atom": 74, "band_gap_eV": 2.21, "band_gap_with_spin_orbit_eV": 2.12, "magnetic_order": "none"}, "notes_on_the_results": {"notes": ["At their nearest, the two edges' k-points lie 0.23 Å⁻¹ apart."]}, "run_times": {"this_property": ["HSE06 single point with band energies, 2 runs (10 atoms): 10 s (12 k-points, bands at 3 k-points) and 24 s (30 k-points, bands at 7 k-points) on 16 vCPUs (Intel Xeon).", "HSE06+SOC single point with band energies (10 atoms, 12 k-points, bands at 3 k-points): 42 s on 16 vCPUs (AMD EPYC).", "Together these used 20 vCPU-minutes."]}}